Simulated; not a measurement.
{"formula": "C15H18O4S", "space_group": "P-1", "property": "electric field gradients and quadrupole couplings", "method": {"name": "r²SCAN+rVV10", "program": "dft", "known_error": "In our tests on 74 crystals, 83 quadrupole couplings of various elements lay typically 10% from the measured ones, and within 25% four times in five, though small ones can be far off."}, "notes": ["The gradients are for atoms at rest. Vzz is the tensor's principal value of largest size. A coupling is the size of eQVzz/h, for the isotope's tabulated quadrupole moment Q (Stone, IAEA, INDC(NDS)-0833, 2021). A site's number counts its element's sites in the structure's order.", "Our tests had no ²H. Where water or a CH₃, NH₃ or NH₄ group turns, a measured coupling is an average, and can be far smaller.", "The remaining notes are on the crystal's structure and ground state.", "In a crystal of molecules, the gap in r²SCAN+rVV10 was typically 35 to 45% narrower than by G₀W₀ in our tests."], "caution": "Some of these results are doubtful; see the notes after them.", "structure": {"cell": {"a": 8.294, "b": 8.342, "c": 11.381, "alpha": 108.4, "beta": 91.21, "gamma": 116.24}, "sites": [["C", "2i", 0.0321, 0.4831, 0.1442], ["C", "2i", 0.0366, 0.4876, 0.28], ["C", "2i", 0.0763, 0.9922, 0.75], ["C", "2i", 0.1685, 0.0238, 0.8653], ["C", "2i", 0.1773, 0.4357, 0.0864], ["C", "2i", 0.1549, 0.9795, 0.6427], ["C", "2i", 0.2339, 0.5177, 0.4663], ["C", "2i", 0.2297, 0.5484, 0.344], ["C", "2i", 0.2725, 0.3767, 0.4611], ["C", "2i", 0.3053, 0.2887, 0.3337], ["C", "2i", 0.3094, 0.4227, 0.2634], ["C", "2i", 0.3303, 0.9992, 0.6518], ["C", "2i", 0.3445, 0.0447, 0.8728], ["C", "2i", 0.4121, 0.5284, 0.8141], ["C", "2i", 0.4251, 0.0323, 0.7665], ["H", "2i", -0.0098, 0.5867, 0.3356], ["H", "2i", 0.0559, 0.6547, 0.72], ["H", "2i", 0.1036, 0.6237, 0.9127], ["H", "2i", 0.0583, 0.6225, 0.1423], ["H", "2i", 0.0824, 0.9562, 0.5538], ["H", "2i", 0.1058, 0.0325, 0.9476], ["H", "2i", 0.133, 0.3535, -0.0144], ["H", "2i", 0.2057, 0.6021, 0.5491], ["H", "2i", 0.2847, 0.3296, 0.5378], ["H", "2i", 0.3061, 0.5665, 0.1021], ["H", "2i", 0.2705, 0.4158, 0.7917], ["H", "2i", 0.319, 0.6979, 0.3551], ["H", "2i", 0.3929, 0.9914, 0.569], ["H", "2i", 0.4347, 0.2828, 0.3393], ["H", "2i", 0.4176, 0.0707, 0.9626], ["H", "2i", 0.4157, 0.654, 0.7995], ["H", "2i", 0.4366, 0.9485, 0.2259], ["H", "2i", 0.469, 0.5705, 0.913], ["O", "2i", 0.1698, 0.9552, 0.3545], ["O", "2i", 0.1804, 0.9592, 0.1375], ["O", "2i", 0.2127, 0.317, 0.1399], ["O", "2i", 0.4938, 0.5513, 0.2676], ["S", "2i", 0.147, 0.0343, 0.2623]], "relaxed_in": "r²SCAN+rVV10", "starting_structure": "a measured one from the Crystallography Open Database"}, "values": {"sites": {"C1": {"Vzz_1e21_V_per_m2": -0.71, "asymmetry": 0.8}, "C2": {"Vzz_1e21_V_per_m2": -0.87, "asymmetry": 0.88}, "C3": {"Vzz_1e21_V_per_m2": -2.18, "asymmetry": 0.22}, "C4": {"Vzz_1e21_V_per_m2": 3.52, "asymmetry": 0.27}, "C5": {"Vzz_1e21_V_per_m2": 4.26, "asymmetry": 0.21}, "C6": {"Vzz_1e21_V_per_m2": 3.3, "asymmetry": 0.22}, "C7": {"Vzz_1e21_V_per_m2": 3.11, "asymmetry": 0.44}, "C8": {"Vzz_1e21_V_per_m2": 0.7, "asymmetry": 0.83}, "C9": {"Vzz_1e21_V_per_m2": -2.3, "asymmetry": 0.88}, "C10": {"Vzz_1e21_V_per_m2": 1.89, "asymmetry": 0.19}, "C11": {"Vzz_1e21_V_per_m2": -2.72, "asymmetry": 0.94}, "C12": {"Vzz_1e21_V_per_m2": 2.97, "asymmetry": 0.12}, "C13": {"Vzz_1e21_V_per_m2": 3.02, "asymmetry": 0.1}, "C14": {"Vzz_1e21_V_per_m2": 3.93, "asymmetry": 0.1}, "C15": {"Vzz_1e21_V_per_m2": 3.6, "asymmetry": 0.02}, "H1": {"Vzz_1e21_V_per_m2": 2.76, "asymmetry": 0.03, "isotope": "2H", "quadrupole_coupling_size_MHz": 0.191, "highest_NQR_line_MHz": 0.144}, "H2": {"Vzz_1e21_V_per_m2": 2.74, "asymmetry": 0.03, "isotope": "2H", "quadrupole_coupling_size_MHz": 0.19, "highest_NQR_line_MHz": 0.143}, "H3": {"Vzz_1e21_V_per_m2": 2.74, "asymmetry": 0.02, "isotope": "2H", "quadrupole_coupling_size_MHz": 0.19, "highest_NQR_line_MHz": 0.143}, "H4": {"Vzz_1e21_V_per_m2": 2.73, "asymmetry": 0.02, "isotope": "2H", "quadrupole_coupling_size_MHz": 0.188, "highest_NQR_line_MHz": 0.142}, "H5": {"Vzz_1e21_V_per_m2": 2.85, "asymmetry": 0.05, "isotope": "2H", "quadrupole_coupling_size_MHz": 0.197, "highest_NQR_line_MHz": 0.15}, "H6": {"Vzz_1e21_V_per_m2": 2.88, "asymmetry": 0.04, "isotope": "2H", "quadrupole_coupling_size_MHz": 0.199, "highest_NQR_line_MHz": 0.151}, "H7": {"Vzz_1e21_V_per_m2": 2.77, "asymmetry": 0.08, "isotope": "2H", "quadrupole_coupling_size_MHz": 0.191, "highest_NQR_line_MHz": 0.147}, "H8": {"Vzz_1e21_V_per_m2": 2.88, "asymmetry": 0.04, "isotope": "2H", "quadrupole_coupling_size_MHz": 0.199, "highest_NQR_line_MHz": 0.151}, "H9": {"Vzz_1e21_V_per_m2": 2.85, "asymmetry": 0.06, "isotope": "2H", "quadrupole_coupling_size_MHz": 0.197, "highest_NQR_line_MHz": 0.151}, "H10": {"Vzz_1e21_V_per_m2": 2.62, "asymmetry": 0.07, "isotope": "2H", "quadrupole_coupling_size_MHz": 0.181, "highest_NQR_line_MHz": 0.139}, "H11": {"Vzz_1e21_V_per_m2": 2.77, "asymmetry": 0.08, "isotope": "2H", "quadrupole_coupling_size_MHz": 0.192, "highest_NQR_line_MHz": 0.148}, "H12": {"Vzz_1e21_V_per_m2": 2.7, "asymmetry": 0.01, "isotope": "2H", "quadrupole_coupling_size_MHz": 0.186, "highest_NQR_line_MHz": 0.14}, "H13": {"Vzz_1e21_V_per_m2": 2.91, "asymmetry": 0.05, "isotope": "2H", "quadrupole_coupling_size_MHz": 0.201, "highest_NQR_line_MHz": 0.153}, "H14": {"Vzz_1e21_V_per_m2": 2.63, "asymmetry": 0.04, "isotope": "2H", "quadrupole_coupling_size_MHz": 0.182, "highest_NQR_line_MHz": 0.138}, "H15": {"Vzz_1e21_V_per_m2": 2.89, "asymmetry": 0.04, "isotope": "2H", "quadrupole_coupling_size_MHz": 0.2, "highest_NQR_line_MHz": 0.152}, "H16": {"Vzz_1e21_V_per_m2": 2.65, "asymmetry": 0.1, "isotope": "2H", "quadrupole_coupling_size_MHz": 0.183, "highest_NQR_line_MHz": 0.142}, "H17": {"Vzz_1e21_V_per_m2": 2.82, "asymmetry": 0.04, "isotope": "2H", "quadrupole_coupling_size_MHz": 0.195, "highest_NQR_line_MHz": 0.148}, "H18": {"Vzz_1e21_V_per_m2": 2.71, "asymmetry": 0.09, "isotope": "2H", "quadrupole_coupling_size_MHz": 0.187, "highest_NQR_line_MHz": 0.145}, "O1": {"Vzz_1e21_V_per_m2": 12.2, "asymmetry": 0.14, "Vzz_axis": "towards a neighbouring S", "isotope": "17O", "quadrupole_coupling_size_MHz": 7.57, "highest_NQR_line_MHz": 2.26}, "O2": {"Vzz_1e21_V_per_m2": 12.1, "asymmetry": 0.07, "Vzz_axis": "towards a neighbouring S", "isotope": "17O", "quadrupole_coupling_size_MHz": 7.5, "highest_NQR_line_MHz": 2.25}, "O3": {"Vzz_1e21_V_per_m2": 17.3, "asymmetry": 1.0, "isotope": "17O", "quadrupole_coupling_size_MHz": 10.7, "highest_NQR_line_MHz": 2.83}, "O4": {"Vzz_1e21_V_per_m2": 18.3, "asymmetry": 0.91, "Vzz_axis": "at 31° to its shortest bond (to C)", "isotope": "17O", "quadrupole_coupling_size_MHz": 11.3, "highest_NQR_line_MHz": 3.04}, "S": {"Vzz_1e21_V_per_m2": -1.26, "asymmetry": 0.56, "isotope": "33S", "quadrupole_coupling_size_MHz": 2.12, "highest_NQR_line_MHz": 1.11}}}, "ground_state": {"method": "r²SCAN+rVV10", "program": "dft", "energy_above_hull_meV_per_atom": 213, "magnetic_order": "none"}, "notes_on_the_results": {"notes": ["By Löwdin's projections, O1's p orbital along the axis of Vzz holds 1.45 electrons, and the two across it 1.76 each on average; O3's p orbital along the axis of Vzz holds 1.26 electrons, and the two across it 1.74 each on average; O4's p orbital along the axis of Vzz holds 1.24 electrons, and the two across it 1.75 each on average. These counts move charge from anions to cations, so they compare only between sites with like neighbours, and to about 0.03 electron. In our tests such counts followed large changes of a gradient, but not always those of about 10%.", "Where the asymmetry is near 1, Vzz's sign and axis say little.", "The remaining notes are on the crystal's structure and ground state.", "Its volume ends 7% smaller than in the measured structure from which it began. The calculation leaves out thermal and zero-point expansion."]}, "run_times": {"this_property": ["r²SCAN+rVV10 single point with electric field gradients (76 atoms, 80 k-points): 59 s on 16 vCPUs (Intel Xeon).", "r²SCAN+rVV10 single point (76 atoms, 80 k-points): 42 s on 16 vCPUs (AMD EPYC).", "Together these used 27 vCPU-minutes."]}}